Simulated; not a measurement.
{"formula": "CaCr2O7", "space_group": "P2_1", "property": "effective masses", "method": {"name": "r²SCAN without spin–orbit coupling or phonons, as the bare bands' conductivity masses, averaged over each edge's carriers at 300 K", "program": "The DFT code and BoltzTraP2 26.3.1"}, "notes": ["A carrier's mass is the harmonic mean over directions.", "The distance to the next band is the least at one k-point, among the states within 0.1 eV of the edge.", "A density-of-states mass gives the effective density of states at 300 K, and can lie under the conductivity mass where a band isn't parabolic.", "Values are capped at 50 mₑ. A heavier mass is only rough, and the interpolation's noise can make it far too light.", "Coordinates of k are in the reciprocal axes of the conventional cell.", "The remaining notes are on the crystal's structure and ground state.", "In a chromate or an alkali metal's vanadate, the gap in r²SCAN can be too wide, as four were by 15 to 23% in our tests."], "caution": "Some of these results are doubtful; see the notes after them.", "structure": {"cell": {"a": 6.745, "b": 7.249, "c": 7.215, "beta": 104.95}, "sites": [["Ca", "2a", 0.1295, 0, 0.0324], ["Cr", "2a", 0.2485, 0.9132, 0.571], ["Cr", "2a", 0.3527, 0.4981, 0.0871], ["O", "2a", 0.1093, 0.9855, 0.7079], ["O", "2a", 0.1745, -0.0011, 0.357], ["O", "2a", 0.198, 0.3215, 0.0368], ["O", "2a", 0.2018, 0.6773, 0.0515], ["O", "2a", 0.2496, 0.6967, 0.5658], ["O", "2a", 0.494, 0.4908, 0.32], ["O", "2a", 0.4921, 0.0022, 0.0467]], "relaxed_in": "r²SCAN", "starting_structure": "a calculated one from the Alexandria database"}, "values": {"electron_mass_mₑ": 18, "electron_masses_by_direction_mₑ": {"normal to the bc plane": 12, "along b": 16, "along c": 48}, "electron_density_of_states_mass_mₑ": 20, "effective_density_of_conduction_states_at_300_K_per_cm3": 2.2e+21, "conduction_bottom_at": "zone-boundary point k = (0.5, 0, 0)", "distance_to_the_next_conduction_band_eV": 0.0, "hole_mass_mₑ": 20, "hole_masses_by_direction_mₑ": {"at 2° from c": 13, "along b": 15, "at 2° from the normal to the bc plane": "over 50"}, "hole_density_of_states_mass_mₑ": 14, "effective_density_of_valence_states_at_300_K_per_cm3": 1.3e+21, "valence_top_at": "Γ", "distance_to_the_next_valence_band_eV": 0.0}, "ground_state": {"method": "r²SCAN", "program": "dft", "energy_above_hull_meV_per_atom": 41, "magnetic_order": "none"}, "notes_on_the_results": {"notes": ["Holes, whose edge lies at Γ: 12.9 mₑ at 2° from c, 15.4 along b and 170 at 2° from the normal to the bc plane, with a harmonic mean of 20.2. Their density-of-states mass, with all bands and valleys, is 14.0 mₑ. At the edge's own wavevector, the next band lies 0.14 eV lower. Among the states within 0.1 eV of the edge, that vertical distance falls to zero."], "on_the_method": {"known_error": "We have no test on bands as narrow as its electrons' and holes', whose masses depend strongly on the functional, and whose real carriers often hop as small polarons."}}, "run_times": {"this_property": ["r²SCAN single point with band energies, 4 runs (20 atoms, 30 k-points): from 17 s (bands at 52 k-points) to 62 s (bands at 320 k-points) on 16 vCPUs (AMD EPYC), summing to 3.1 min.", "r²SCAN single point with band energies (20 atoms, 30 k-points, bands at 1 k-point): 14 s on 4 vCPUs (AMD EPYC).", "BoltzTraP2, band interpolation and Boltzmann transport (20 atoms, 8 bands, 295 irreducible k-points): 5 s on 4 vCPUs (AMD EPYC).", "Together these used 51 vCPU-minutes."]}}